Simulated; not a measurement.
{"formula": "Mn2O3", "space_group": "P-1", "property": "effective masses", "method": {"name": "r²SCAN+U without spin–orbit coupling or phonons, as the bare bands' conductivity masses, averaged over each edge's carriers at 300 K", "program": "The DFT code and BoltzTraP2 26.3.1", "known_error": "We have no test on magnets, whose masses depend strongly on the functional and the U."}, "notes": ["A carrier's mass is the harmonic mean over directions.", "The distance to the next band is the least at one k-point, among the states within 0.1 eV of the edge.", "The moments are held in their order, which a real crystal may have lost at 300 K. Another order, even of nearly the same energy, can halve or double a heavy mass.", "These masses can depend strongly on the U, and with the same U two codes differed by a quarter in one of our tests. Real carriers in such a crystal may hop as small polarons, which are left out.", "The remaining notes are on the crystal's structure and ground state.", "In our tests on oxides, the gap in r²SCAN with a U missed measured ones by 0.5 eV on average, and was about as often too wide as too narrow.", "r²SCAN+U can choose the wrong magnetic order, or give one to a crystal that really has none."], "caution": "Some of these results are doubtful; see the notes after them.", "values": {"electron_mass_mₑ": 1.4, "electron_masses_by_direction_mₑ": {"at 12° from b": 0.9, "at 15° from [111]": 1.3, "at 14° from [10−1]": 3.5}, "electron_density_of_states_mass_mₑ": 3.3, "effective_density_of_conduction_states_at_300_K_per_cm3": 1.5e+20, "distance_to_the_next_conduction_band_of_its_spin_eV": 0.16, "hole_mass_mₑ": 2.1, "hole_masses_by_direction_mₑ": {"at 13° from [111]": 1.1, "at 12° from b": 2.9, "at 14° from [10−1]": 5.1}, "hole_density_of_states_mass_mₑ": 4.1, "effective_density_of_valence_states_at_300_K_per_cm3": 2.1e+20, "distance_to_the_next_valence_band_of_its_spin_eV": 0.19}, "structure": {"cell": {"a": 5.111, "b": 5.231, "c": 5.085, "alpha": 108.73, "beta": 83.49, "gamma": 117.84}, "sites": [["Mn", "1a", 0, 0, 0], ["Mn", "1g", 0, 0.5, 0.5], ["Mn", "2i", 0.3426, 0.1724, 0.5222], ["O", "2i", 0.0405, 0.2228, 0.7489], ["O", "2i", 0.2746, 0.3703, 0.2866], ["O", "2i", 0.3308, 0.8822, 0.6885]], "relaxed_in": "r²SCAN+U (U = 1.7 eV on Mn)", "starting_structure": "a calculated one from the Alexandria database"}, "ground_state": {"method": "r²SCAN+U", "program": "dft", "energy_above_hull_meV_per_atom": 63, "magnetic_order": "antiferromagnetic", "kind_of_order_is_decided_in_this_method": false}, "notes_on_the_results": {"notes": ["The gap of these bands, 1.18 eV, is well under HSE06's, 2.51, but HSE06 can overstate the gaps of such compounds, so either may be the nearer.", "The magnetic cell is twice as large as the crystal's primitive cell. That folds the bands, so the next band can be the same one, brought from another wavevector.", "The remaining notes are on the crystal's structure and ground state.", "The crystal's relaxation moved far from the starting structure.", "The crystal lies 63 meV per atom above another structure of this formula, a measured one (COD 9007520) in space group Pbca."]}, "run_times": {"this_property": ["r²SCAN+U single point with band energies, 6 runs (20 atoms, 168 k-points, spin-polarised): from 24 s (bands at 1 k-point) to 2.0 min (bands at 320 k-points) on 16 vCPUs (Intel Xeon), summing to 6.5 min.", "BoltzTraP2, band interpolation and Boltzmann transport (20 atoms, 8 bands, 664 irreducible k-points): 12 s on 4 vCPUs (AMD EPYC).", "Together these used 1.8 vCPU-hours."]}}